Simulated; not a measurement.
{"material": "YGa₆ on GaSb(001)", "family": "metallic compounds on III–V and II–VI semiconductors", "design": {"semiconductor": "GaSb", "face": "(001)", "contact": "YGa6"}, "name": "YGa₆ on GaSb(001)", "semiconductor": "GaSb", "semiconductor_face": "(001)", "contact": "YGa6", "contact_structure": "relaxed from COD 1523759", "contact_space_group": "P4/nbm", "spin": "none, so any magnetic order is left out", "terminating_element": null, "segregated_element": null, "method": "Periodic cells of alternating semiconductor and contact, each with two interfaces and its own orientation of the contact, which takes the strain. The learned potential PET-MAD chose each cell's endings and arrangement. Our DFT code then relaxed all but the semiconductor's middle in r²SCAN (PAW, 480 eV). A barrier joins r²SCAN's Fermi level to the bulk's HSE06 band edges through the electrostatic potential in that middle, with spin–orbit coupling in the valence edge. It and the interface energy are means of the cell's two interfaces. The interface energy is against the bulk semiconductor and the strained contact, whose strain energy is the learned potential's, at the chemical potentials given, which are in the middle of any range that is left free, and against the pure element for any added atoms. That with no reservoir has each cell at the potentials that favour it least, of those that the two crystals allow. A relaxation has settled once its forces are under 0.12 eV/Å and the next step promises under 0.03 eV, or once they are under 0.35 eV/Å and two steps have gained under 0.03 eV.", "check_against_measurements": {"summary": "This method failed its comparison with measurements on such contacts. Against 47 published barriers of cleanly laid contacts on III–V crystals, nearly all pure metals and two on an antimony-covered face, it was 0.30 eV off (root mean square), and 0.19 eV too low on average. The difference between two contacts on one crystal was 0.22 eV off, which is worse than the 0.17 eV of predicting none, though the difference between two semiconductors under one metal did beat that. These compounds, the ordered alloys and interface energies are unchecked. So these values are this method's, and aren't known to be a real contact's.", "properties": {}}, "notes": ["every interface is clean and at 0 K; the search lets the outer 3 to 4 Å of each crystal mix, which for a reactive metal can take up most or all of the contact, as that may be only 11 Å thick", "the search is short and can miss the lowest arrangement, and the barriers have no image lowering or band bending", "the k-mesh is shifted to leave out the zone's centre, so states at a band's very edge aren't sampled; a negative barrier means that the Fermi level lies in the band, and its size is rough", "VASP supplied the band edges' small steps from the k-mesh to the true extrema, and the spin–orbit shift"], "caution": "Some of these results are doubtful; see the notes after them.", "electron_barrier_eV": 0.44, "hole_barrier_eV": 0.1, "hse06_band_gap_eV": 0.54, "interface_energy_J_per_m2": -0.07, "interface_energy_with_no_reservoir_J_per_m2": 1.11, "values_are": "means over the cells", "cells_without_a_result": 0, "barrier_standard_error_eV": 0.14, "barrier_standard_error_is": "from the 0.14 eV by which such a contact's cells usually scatter", "chemical_potentials_against_the_elements_eV": {"Ga": -0.2, "Sb": -0.26, "Y": -1.23}, "cells": [{"contact_face": "(001)", "contact_strains_percent": [3.4, 3.4], "area_angstrom2": 37.6, "formula": "Ga37Sb16Y8", "electron_barrier_eV": 0.44, "hole_barrier_eV": 0.1, "interface_energy_J_per_m2": -0.07, "k_mesh": [4, 4, 1], "largest_force_eV_per_angstrom": 0.103, "relaxation_settled": true, "thickest_mixed_layer_angstrom": 2.4, "contact_atoms": 31, "contact_atoms_over_3.6_angstrom_from_the_semiconductors": 22, "structure_from_the_learned_potential": {"lattice_angstrom": [[4.336, 4.336, 0.0], [-4.336, 4.336, 0.0], [-4.286, 0.082, 39.609]], "species": ["Ga", "Ga", "Ga", "Ga", "Ga", "Y", "Y", "Sb", "Sb", "Ga", "Ga", "Y", "Sb", "Sb", "Ga", "Ga", "Sb", "Sb", "Ga", "Ga", "Sb", "Sb", "Ga", "Ga", "Sb", "Sb", "Ga", "Ga", "Sb", "Sb", "Ga", "Ga", "Sb", "Sb", "Y", "Ga", "Ga", "Sb", "Sb", "Y", "Y", "Ga", "Ga", "Ga", "Ga", "Ga", "Ga", "Ga", "Ga", "Ga", "Ga", "Ga", "Ga", "Y", "Y", "Ga", "Ga", "Ga", "Ga", "Ga", "Ga"], "cartesian_positions_angstrom": [[2.268, 3.914, -13.896], [-2.178, 4.47, -13.986], [0.282, 2.056, -13.956], [-0.292, 6.308, -13.915], [2.154, 6.384, -12.963], [-0.002, 4.265, -11.585], [4.34, 4.28, -11.594], [-2.159, 6.438, -10.588], [2.171, 6.489, -10.312], [-0.905, 4.4, -8.603], [-3.441, 4.393, -8.586], [2.166, 4.21, -8.252], [-0.017, 2.175, -6.961], [0.018, 6.507, -6.959], [-2.168, 2.168, -5.366], [2.168, 2.168, -5.366], [-2.168, 4.336, -3.833], [2.168, 4.336, -3.833], [0.0, 0.0, -2.3], [0.0, 4.336, -2.3], [0.0, 2.168, -0.766], [0.0, 6.504, -0.766], [-2.168, 2.168, 0.766], [2.168, 2.168, 0.766], [-2.168, 4.336, 2.3], [2.168, 4.336, 2.3], [0.0, 0.0, 3.833], [0.0, 4.336, 3.833], [0.0, 2.168, 5.366], [0.0, 6.504, 5.366], [-2.139, 2.168, 6.907], [2.139, 2.162, 6.908], [2.172, 4.334, 8.503], [-2.16, 4.334, 8.511], [0.001, 6.5, 9.748], [0.001, 0.878, 10.136], [0.019, 3.438, 10.132], [2.18, 6.485, 11.94], [2.166, 2.172, 11.95], [0.017, 0.032, 13.197], [-0.05, 4.326, 13.197], [1.974, 6.415, 14.548], [-2.022, 6.648, 14.564], [-2.219, 4.31, 15.669], [0.028, 2.203, 15.635], [0.104, 5.521, 16.011], [3.039, 4.285, 15.961], [1.917, 4.35, 18.159], [-2.575, 4.326, 18.086], [-0.042, 2.598, 18.058], [-0.031, 6.761, 18.146], [2.267, 6.461, 19.484], [2.188, 2.037, 19.458], [4.339, 4.268, 20.661], [0.087, 4.296, 20.657], [2.215, 6.613, 21.909], [2.157, 1.996, 21.879], [0.003, 2.558, 23.27], [-0.036, 6.237, 23.196], [-3.065, 4.357, 23.475], [2.25, 4.303, 23.141]]}, "structure_relaxed_in_r2scan": {"lattice_angstrom": [[4.336, 4.336, 0.0], [-4.336, 4.336, 0.0], [-3.996, 0.507, 39.348]], "species": ["Ga", "Ga", "Ga", "Ga", "Ga", "Y", "Y", "Sb", "Sb", "Ga", "Ga", "Y", "Sb", "Sb", "Ga", "Ga", "Sb", "Sb", "Ga", "Ga", "Sb", "Sb", "Ga", "Ga", "Sb", "Sb", "Ga", "Ga", "Sb", "Sb", "Ga", "Ga", "Sb", "Sb", "Y", "Ga", "Ga", "Sb", "Sb", "Y", "Y", "Ga", "Ga", "Ga", "Ga", "Ga", "Ga", "Ga", "Ga", "Ga", "Ga", "Ga", "Ga", "Y", "Y", "Ga", "Ga", "Ga", "Ga", "Ga", "Ga"], "cartesian_positions_angstrom": [[2.704, 4.179, -14.2], [-2.233, 4.455, -13.912], [0.183, 1.958, -13.901], [-0.356, 6.192, -13.783], [2.045, 6.498, -12.924], [0.012, 4.219, -11.557], [4.373, 4.332, -11.508], [-2.093, 6.464, -10.616], [2.206, 6.422, -10.29], [-0.905, 4.37, -8.583], [-3.429, 4.336, -8.559], [2.192, 4.212, -8.2], [-0.018, 2.153, -6.97], [0.021, 6.48, -6.961], [-2.168, 2.168, -5.366], [2.168, 2.168, -5.366], [-2.168, 4.336, -3.833], [2.168, 4.336, -3.833], [0.0, 0.0, -2.3], [0.0, 4.336, -2.3], [0.0, 2.168, -0.766], [0.0, 6.504, -0.766], [-2.168, 2.168, 0.766], [2.168, 2.168, 0.766], [-2.168, 4.336, 2.3], [2.168, 4.336, 2.3], [0.0, 0.0, 3.833], [0.0, 4.336, 3.833], [0.0, 2.168, 5.366], [0.0, 6.504, 5.366], [-2.139, 2.16, 6.899], [2.138, 2.152, 6.898], [2.168, 4.319, 8.499], [-2.172, 4.322, 8.501], [0.002, 6.482, 9.721], [-0.013, 0.873, 10.124], [0.005, 3.417, 10.124], [2.143, 6.476, 11.959], [2.188, 2.148, 11.937], [0.015, 0.006, 13.148], [-0.049, 4.29, 13.157], [2.0, 6.321, 14.603], [-2.008, 6.583, 14.57], [-2.497, 4.287, 15.644], [0.012, 2.411, 15.611], [0.029, 5.386, 15.978], [3.231, 4.22, 15.941], [1.856, 4.339, 18.03], [-2.318, 4.348, 18.096], [0.012, 2.256, 18.07], [-0.056, 6.809, 18.042], [2.215, 6.471, 19.395], [2.168, 2.102, 19.51], [4.321, 4.291, 20.553], [0.022, 4.338, 20.466], [2.248, 6.653, 21.837], [1.999, 2.043, 22.019], [-0.068, 3.111, 23.202], [-0.022, 6.07, 23.059], [-3.252, 4.28, 23.478], [2.472, 4.398, 23.03]]}}], "notes_on_the_results": {"notes": ["in its cell the two crystals have mixed, so the interface isn't abrupt: the barrier there is that of the mixed layer found, and not of the contact's own crystal and face, and the interface energy includes the heat of that reaction, as far as this thin cell and short search let it go", "the search could add or remove atoms at the chemical potentials given, as if from a reservoir, and the interface energy includes what that gained; had the two crystals been their only source, with pure elements left over, the same cells would give 1.11 J/m², or less if those elements reacted in turn", "the calculated gap is 0.2 to 0.4 eV narrower than the measured one"]}, "run_times": ["structure search with the learned potential PET-MAD, 2 runs (61 to 110 atoms): 405 to 824 s each on 16 vCPUs (AMD EPYC, Intel Xeon).", "r²SCAN relaxation in our DFT code (61 atoms): 67 s on 16 vCPUs (Intel Xeon).", "r²SCAN single point in our DFT code (61 atoms): 110 s on 16 vCPUs (AMD EPYC)."]}